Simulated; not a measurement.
{"formula": "AgCu3Se2", "space_group": "C2/m", "property": "plasma frequency and Fermi velocity", "method": {"name": "r²SCAN", "program": "The DFT code and BoltzTraP2 26.3.1", "known_error": "In our tests on 28 metals, its plasma frequencies missed the measured ones by 13% in the median and were mostly too high, most of all in the magnets Fe and FeSn, at 1.7 and 2.6 times the measured."}, "notes": ["BoltzTraP2 interpolated the bands from 796 irreducible k-points. The sums over the Fermi surface are at 300 K, without spin–orbit coupling. The plasma frequency is Drude's, unscreened. All electrons are taken to have one mean free path λ, which isn't calculated. Correlations that make electrons heavier are left out.", "The remaining notes are on the crystal's structure and ground state.", "r²SCAN puts Cu's and Ag's filled d levels too high, so such a compound's gap is typically 0.6 to 1.1 eV too narrow, and can close."], "caution": "Some of these results are doubtful; see the notes after them.", "structure": {"cell": {"a": 14.723, "b": 4.075, "c": 8.131, "beta": 121.8}, "sites": [["Ag", "4i", 0.1175, 0, 0.1361], ["Cu", "4i", 0.0916, 0, 0.7785], ["Cu", "4i", 0.3119, 0, 0.0215], ["Cu", "4i", 0.3962, 0, 0.4024], ["Se", "4i", 0.2196, 0, 0.682], ["Se", "4i", 0.4897, 0, 0.7568]], "relaxed_in": "r²SCAN", "starting_structure": "a calculated one from the Alexandria database"}, "values": {"plasma_frequency_eV": 0.73, "rms_fermi_velocity_1e5_m_per_s": 3.45, "resistivity_times_mean_free_path_1e-16_ohm_m2": 389, "lowest_plasma_frequency_eV": 0.5, "highest_plasma_frequency_eV": 0.91, "resistivity_times_mean_free_path_along_best_axis_1e-16_ohm_m2": 229, "resistivity_times_mean_free_path_along_worst_axis_1e-16_ohm_m2": null}, "ground_state": {"method": "r²SCAN", "program": "dft", "energy_above_hull_meV_per_atom": 64, "magnetic_order": "none"}, "notes_on_the_results": {"notes": ["The plasma frequency is 0.91 eV along b, 0.73 normal to the bc plane and 0.50 along c, with a root mean square of 0.73. On their own k-mesh, these sums have 0.030 states per eV and atom at the Fermi level.", "The resistivity times λ is 229 × 10⁻¹⁶ Ω m² along b, 421 at 3° from the normal to the bc plane and 1000 at 3° from c, with a harmonic mean of 389. A product of over 999 isn't given as a value, since it is only rough, and the k-mesh's noise can make it far too low.", "In this method it has few carriers, whose number rests on a slight overlap of the bands, so these figures are only rough."]}, "run_times": {"this_property": ["r²SCAN single point with band energies, 5 runs (12 atoms, 225 k-points): from 16 s (bands at 104 k-points) to 25 s (bands at 796 k-points) on 16 vCPUs (AMD EPYC), summing to 96 s.", "BoltzTraP2, band interpolation and Boltzmann transport, 3 runs (12 atoms, 4 bands): from 3 s (104 irreducible k-points) to 4 s (796 irreducible k-points) on 4 vCPUs, summing to 10 s.", "Together these used 26 vCPU-minutes."]}}